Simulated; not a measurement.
{"material": "amorphous SiO₂/largely crystalline HfO₂ with an oxide layer of 50% Sm and 50% Te", "family": "dipole layers between amorphous silica and largely crystalline hafnia", "design": {"dopant": "Sm", "codopant": "Te", "share": 50}, "added_cations_1e14_per_cm2": {"Sm": 3.63, "Te": 3.63}, "method": "Learned potentials made this structure. NEP89 quenched the two films, and PET-MAD relaxed them, and then, with every mass set to 25 u, melted the middle of the stack at 5000 K, held it at 3200 K for 4.5 ps, cooled it to 1400 K in 9 ps and then to 100 K, and relaxed it. r²SCAN in our DFT code at 500 eV (PAW, Γ point, dipole correction) then relaxed it for up to 12 steps, towards 0.12 eV/Å. Atoms tagged 0 stayed where the potentials put them, and those tagged 2 moved as one body. The undoped stacks' and crystalline oxides' values were calculated beforehand in our DFT code, with the same PAW files. A threshold shift is the vacuum step of a blank, which is the same stack with a layer of HfO₂, less this stack's. The learned potential is poor for open 4f shells, so it melted Y in place of Sm, and only the DFT relaxation tells the two apart. There Sm is trivalent, with its 4f electrons held in the core, so their levels are left out of the gap.", "check_against_measurements": "This method missed its check: for six elements, differences between mean shifts were 0.32 V off, where 0.25 was allowed and predicting no change gives 0.44. That supports a large change's direction, and not its size. The other quantities are unchecked. No measured shift was compared for Sm. No measured shift was compared for Te.", "limits": "There is no silicon channel, gate metal or fixed charge, and the layer was put at the interface by hand. The potentials have no explicit long-range electrostatics. PET-MAD's energies favour large dipoles more than r²SCAN's do, so it probably exaggerates differences between layers. The slab's free faces can set its gap. The melt's height is fixed by an assumed volume for each oxide, which the added thickness mostly repeats.", "note": "This is one small glass. Its step scatters from glass to glass by 0.6 to 1.2 V, depending on the layer, so only the mean of many is a prediction. A state's shares are as our DFT code divides it among the atoms, and another division would give other shares.", "caution": "Some of these results are doubtful; see the notes after them.", "zero_of_the_shifts": "The blank only adds HfO₂ to HfO₂, which should shift nothing, yet its vacuum step lies 0.26 ± 0.05 V from that of the stack with no layer, for an unknown cause. So the zero of these shifts is unsure by about that much, and those from the blank were mostly more negative than the measured ones.", "threshold_shift_of_all_cells_V": {"mean": -0.492, "standard_error": 0.078, "cells": 128, "mean_from_the_stack_with_no_layer": -0.228}, "r2SCAN": {"vacuum_step_hafnia_less_silica_eV": -1.363, "slab_gap_eV": 3.466, "highest_filled_state_shares": {"O": 0.84, "Si": 0.01, "Hf": 0.02, "Te": 0.12, "Sm": 0.01}, "lowest_empty_state_shares": {"O": 0.45, "Si": 0.0, "Hf": 0.13, "Te": 0.39, "Sm": 0.03}, "threshold_shift_V": 0.218, "largest_force_left_eV_per_angstrom": 0.073, "dopants": {"Sm": {"effective_coordination_number": 6.0, "oxygen_bond_angstrom": 2.363, "share_of_its_oxygens_on_Si": 0.09, "share_of_its_oxygens_on_Hf": 0.91}, "Te": {"effective_coordination_number": 3.28, "oxygen_bond_angstrom": 1.933, "share_of_its_oxygens_on_Si": 0.43, "share_of_its_oxygens_on_Hf": 0.57}}, "Si_O_Si_bridges": 41, "oxygens_on_one_Si": 14, "O_O_bonds": 0}, "structure_from_the_learned_potentials": {"cell_angstrom": [10.5, 10.5, 30.0], "elements": "O O O O O O O O O Si O O Si Si O Si Si Si O O O O O O O Si O O O O O Si O O O O O O O O O O Si Si Si O Si O O O Si O O O Si Si O O Si Si Si O Si O Si Si O O Si O Si Si O Hf O O Hf Hf Hf O O Hf Hf O O O O Hf O O O O Hf Hf Hf Hf Hf O O O O Hf Hf O O O Hf O Hf O O O Hf Hf O O Hf O O Hf O Hf O O O Hf Hf O O O O O O Hf O O O O O O O O O O O O Te O O O Sm Sm O Te O O O Sm Sm O O Te O O Te O", "tags": "0110111011010100010100100010011100100001110011011111110100010000010011112111221212211112112211111122211222221222112122222212122111112212221211111111111111111111111111", "positions_angstrom": [[2.528, 2.356, 7.932], [2.615, 8.161, 11.386], [8.826, 10.41, 10.799], [9.384, 2.866, 5.659], [2.472, 2.002, 12.491], [0.717, 3.888, 12.233], [10.422, 1.462, 12.546], [5.701, 1.542, 8.318], [4.255, 2.136, 10.619], [1.613, 7.867, 10.132], [9.777, 0.232, 5.929], [0.745, 6.616, 10.697], [1.121, 2.605, 8.706], [7.221, 10.441, 11.048], [4.651, 5.591, 5.39], [5.046, 5.304, 8.544], [5.757, 1.38, 6.705], [9.626, 9.308, 9.917], [10.267, 6.33, 7.745], [6.925, 10.303, 12.68], [6.161, 8.542, 8.047], [0.676, 4.146, 8.55], [4.997, 8.176, 12.399], [8.3, 8.687, 6.378], [2.06, 7.514, 8.53], [2.782, 2.344, 6.314], [4.021, 0.035, 12.18], [6.246, 7.569, 5.604], [6.214, 5.723, 7.512], [9.028, 7.846, 10.28], [0.723, 9.235, 10.15], [0.711, 4.258, 13.817], [2.756, 3.814, 5.626], [6.211, 10.37, 6.23], [6.697, 1.431, 10.595], [10.495, 1.789, 7.865], [9.468, 9.701, 8.384], [2.093, 6.323, 6.22], [4.251, 1.66, 6.092], [4.295, 9.148, 9.914], [1.13, 2.135, 10.232], [6.683, 9.036, 10.427], [6.706, 8.83, 6.55], [8.045, 3.649, 6.246], [3.95, 9.063, 11.522], [9.812, 3.532, 14.454], [3.29, 5.213, 6.208], [5.391, 9.336, 19.066], [2.025, 3.758, 14.566], [5.089, 6.655, 9.538], [3.994, 1.666, 12.154], [5.576, 3.952, 9.378], [9.397, 3.445, 19.766], [9.1, 6.242, 12.414], [1.117, 7.121, 7.259], [5.516, 3.235, 14.531], [1.428, 1.684, 5.665], [7.371, 4.934, 5.418], [9.78, 4.975, 8.511], [1.059, 2.343, 11.826], [6.162, 5.963, 5.907], [6.855, 2.518, 6.269], [9.676, 9.382, 6.813], [8.59, 4.231, 7.686], [10.389, 1.69, 6.233], [5.571, 8.248, 9.482], [3.717, 4.89, 7.738], [0.492, 8.458, 6.568], [1.946, 0.069, 17.115], [9.162, 5.242, 9.971], [5.576, 2.331, 9.713], [9.629, 6.473, 10.923], [3.508, 9.085, 24.61], [5.007, 5.578, 16.689], [5.04, 4.765, 14.811], [3.698, 5.417, 20.942], [1.758, 2.684, 24.18], [1.759, 7.933, 24.178], [8.462, 4.057, 16.332], [7.01, 6.644, 24.547], [3.644, 4.35, 17.436], [3.508, 5.269, 23.08], [5.259, 7.932, 24.179], [6.55, 0.106, 16.959], [1.866, 3.039, 20.006], [5.367, 9.239, 14.901], [8.31, 2.236, 17.001], [0.012, 0.02, 23.079], [3.529, 0.333, 20.947], [8.494, 5.923, 15.081], [0.006, 3.835, 24.604], [5.257, 9.4, 22.79], [8.797, 9.238, 20.077], [5.179, 9.017, 16.967], [5.32, 0.588, 20.018], [1.738, 1.142, 20.436], [8.527, 1.785, 20.359], [3.084, 8.043, 20.064], [0.009, 6.645, 24.546], [3.51, 1.395, 24.552], [1.759, 4.148, 22.788], [6.186, 2.051, 17.349], [2.524, 3.129, 16.327], [8.761, 9.403, 22.786], [1.761, 1.422, 22.598], [8.762, 6.674, 22.592], [8.758, 2.682, 24.173], [0.01, 9.087, 24.604], [8.393, 7.254, 16.845], [7.006, 3.833, 24.6], [5.255, 1.42, 22.592], [7.01, 1.393, 24.543], [1.52, 7.038, 20.539], [0.637, 4.215, 19.073], [5.258, 6.671, 22.595], [10.364, 8.07, 20.416], [5.257, 2.683, 24.174], [8.758, 4.152, 22.785], [8.764, 1.424, 22.59], [0.008, 5.268, 23.078], [1.761, 6.67, 22.595], [7.009, 0.017, 23.078], [10.402, 0.37, 20.978], [3.509, 3.836, 24.606], [5.3, 5.868, 18.9], [7.008, 5.269, 23.078], [3.509, 0.018, 23.084], [0.16, 5.386, 20.929], [6.605, 4.185, 17.054], [8.882, 5.459, 17.877], [0.728, 5.846, 14.023], [5.001, 2.467, 13.154], [1.762, 9.397, 22.786], [8.76, 7.935, 24.175], [7.196, 0.047, 20.96], [3.508, 6.644, 24.55], [0.009, 1.394, 24.55], [5.256, 4.15, 22.784], [0.772, 3.596, 17.192], [7.009, 9.085, 24.603], [6.707, 5.031, 20.907], [0.678, 9.643, 16.736], [4.599, 1.522, 18.465], [10.445, 7.151, 16.099], [1.368, 6.129, 18.728], [7.177, 3.19, 14.616], [9.791, 7.108, 14.204], [8.905, 0.823, 14.653], [8.894, 0.495, 18.959], [8.851, 8.612, 18.16], [5.18, 7.567, 20.412], [1.812, 7.636, 17.125], [6.361, 7.299, 16.976], [6.498, 8.612, 13.6], [3.209, 9.533, 17.167], [7.466, 7.762, 20.337], [6.724, 2.204, 19.565], [8.632, 5.926, 20.173], [8.928, 0.003, 16.716], [3.851, 7.191, 16.523], [2.23, 1.229, 16.07], [8.751, 2.126, 13.409], [4.879, 2.381, 15.784], [1.658, 0.638, 18.59], [5.047, 4.39, 20.05], [8.25, 8.657, 15.371]]}, "structure_after_r2SCAN": {"cell_angstrom": [10.5, 10.5, 30.0], "elements": "O O O O O O O O O Si O O Si Si O Si Si Si O O O O O O O Si O O O O O Si O O O O O O O O O O Si Si Si O Si O O O Si O O O Si Si O O Si Si Si O Si O Si Si O O Si O Si Si O Hf O O Hf Hf Hf O O Hf Hf O O O O Hf O O O O Hf Hf Hf Hf Hf O O O O Hf Hf O O O Hf O Hf O O O Hf Hf O O Hf O O Hf O Hf O O O Hf Hf O O O O O O Hf O O O O O O O O O O O O Te O O O Sm Sm O Te O O O Sm Sm O O Te O O Te O", "tags": "0110111011010100010100100010011100100001110011011111110100010000010011112111221212211112112211111122211222221222112122222212122111112212221211111111111111111111111111", "positions_angstrom": [[2.528, 2.356, 7.932], [2.59, 8.142, 11.353], [8.784, 10.422, 10.787], [9.384, 2.866, 5.659], [2.398, 2.009, 12.494], [0.694, 3.95, 12.22], [10.317, 1.556, 12.501], [5.701, 1.542, 8.318], [4.184, 2.124, 10.564], [1.58, 7.863, 10.117], [9.777, 0.232, 5.929], [0.704, 6.612, 10.668], [1.121, 2.605, 8.706], [7.178, 10.437, 11.057], [4.651, 5.591, 5.39], [5.046, 5.304, 8.544], [5.757, 1.38, 6.705], [9.592, 9.312, 9.922], [10.267, 6.33, 7.745], [6.888, 10.284, 12.682], [6.161, 8.542, 8.047], [0.676, 4.146, 8.55], [4.962, 8.178, 12.337], [8.3, 8.687, 6.378], [2.06, 7.514, 8.53], [2.782, 2.344, 6.314], [3.942, 0.037, 12.132], [6.246, 7.569, 5.604], [6.214, 5.723, 7.512], [8.989, 7.851, 10.29], [0.687, 9.231, 10.164], [0.612, 4.324, 13.801], [2.756, 3.814, 5.626], [6.211, 10.37, 6.23], [6.642, 1.432, 10.617], [10.495, 1.789, 7.865], [9.468, 9.701, 8.384], [2.093, 6.323, 6.22], [4.251, 1.66, 6.092], [4.27, 9.157, 9.877], [1.111, 2.159, 10.234], [6.657, 9.041, 10.417], [6.706, 8.83, 6.55], [8.045, 3.649, 6.246], [3.912, 9.058, 11.484], [9.678, 3.62, 14.373], [3.29, 5.213, 6.208], [5.012, 9.402, 18.947], [1.888, 3.823, 14.607], [5.079, 6.656, 9.531], [3.905, 1.661, 12.099], [5.561, 3.95, 9.381], [9.002, 3.37, 19.657], [9.062, 6.17, 12.371], [1.117, 7.121, 7.259], [5.311, 3.294, 14.451], [1.428, 1.684, 5.665], [7.371, 4.934, 5.418], [9.78, 4.975, 8.511], [1.009, 2.399, 11.819], [6.162, 5.963, 5.907], [6.855, 2.518, 6.269], [9.676, 9.382, 6.813], [8.59, 4.231, 7.686], [10.389, 1.69, 6.233], [5.551, 8.251, 9.476], [3.717, 4.89, 7.738], [0.492, 8.458, 6.568], [1.686, 0.086, 16.986], [9.128, 5.235, 9.952], [5.539, 2.327, 9.71], [9.594, 6.466, 10.894], [3.079, 9.025, 24.539], [4.771, 5.632, 16.59], [4.819, 4.821, 14.721], [3.268, 5.455, 20.831], [1.33, 2.624, 24.108], [1.331, 7.873, 24.106], [8.136, 4.079, 16.202], [6.582, 6.584, 24.475], [3.43, 4.41, 17.434], [3.079, 5.209, 23.008], [4.83, 7.872, 24.107], [6.238, 0.16, 16.891], [1.506, 2.927, 20.027], [5.192, 9.263, 14.788], [8.017, 2.293, 16.945], [-0.416, -0.041, 23.008], [3.131, 0.224, 20.861], [8.254, 5.981, 14.929], [-0.422, 3.774, 24.532], [4.829, 9.339, 22.719], [8.377, 9.214, 20.021], [4.911, 9.042, 16.824], [4.905, 0.627, 19.909], [1.331, 1.023, 20.356], [8.113, 1.759, 20.32], [2.469, 7.98, 19.611], [-0.419, 6.585, 24.475], [3.082, 1.334, 24.481], [1.331, 4.088, 22.717], [5.889, 2.087, 17.296], [2.356, 3.106, 16.338], [8.333, 9.343, 22.715], [1.333, 1.362, 22.527], [8.334, 6.614, 22.521], [8.33, 2.622, 24.101], [-0.419, 9.026, 24.532], [8.145, 7.279, 16.721], [6.578, 3.773, 24.528], [4.827, 1.36, 22.521], [6.582, 1.333, 24.472], [1.053, 6.945, 20.462], [0.28, 4.079, 19.052], [4.83, 6.611, 22.523], [9.879, 7.942, 20.399], [4.829, 2.623, 24.102], [8.33, 4.091, 22.714], [8.336, 1.363, 22.519], [-0.42, 5.208, 23.006], [1.333, 6.61, 22.523], [6.581, -0.043, 23.006], [9.986, 0.271, 20.902], [3.08, 3.776, 24.534], [5.007, 5.943, 18.829], [6.58, 5.208, 23.006], [3.08, -0.042, 23.012], [-0.239, 5.282, 20.887], [6.302, 4.204, 16.99], [8.535, 5.476, 17.712], [0.614, 5.915, 14.021], [4.904, 2.496, 13.072], [1.333, 9.337, 22.715], [8.332, 7.875, 24.103], [6.754, 0.04, 20.893], [3.08, 6.583, 24.478], [-0.419, 1.334, 24.478], [4.828, 4.09, 22.712], [0.597, 3.504, 17.193], [6.581, 9.024, 24.532], [6.269, 4.974, 20.841], [0.425, 9.651, 16.634], [4.218, 1.605, 18.358], [10.154, 7.186, 16.032], [0.882, 5.987, 18.701], [6.969, 3.279, 14.547], [9.625, 7.098, 14.118], [8.776, 0.972, 14.568], [8.471, 0.476, 18.926], [8.552, 8.556, 18.124], [4.683, 7.656, 20.354], [1.578, 7.634, 17.216], [6.11, 7.303, 16.835], [6.429, 8.604, 13.602], [2.982, 9.607, 17.013], [6.995, 7.797, 20.275], [6.338, 2.211, 19.493], [8.216, 5.917, 20.024], [8.699, 0.062, 16.641], [3.615, 7.241, 16.449], [1.95, 1.248, 15.942], [8.664, 2.232, 13.301], [4.636, 2.435, 15.688], [1.364, 0.621, 18.481], [4.624, 4.448, 19.903], [7.926, 8.759, 15.286]]}, "notes_on_the_results": {"known_limit": "Where our DFT code holds a lanthanide's 4f shell in the core, it uses pslibrary's PAW files with an added f projector. That projector was set by agreement with VASP, so a repeat in VASP isn't wholly independent. "}, "run_times": ["melt and quench of 2 cells with the learned potential PET-MAD, 64 runs (166 atoms): 2,149 to 7,914 s each on 4 vCPUs (AMD EPYC, Intel Xeon).", "r²SCAN relaxation in our DFT code, 128 runs (166 atoms): 129 to 959 s each on 16 vCPUs (AMD EPYC, Intel Xeon).", "HSE06 single point in our DFT code, 4 runs (166 atoms): 522 to 1,186 s each on 16 vCPUs (AMD EPYC, Intel Xeon)."]}